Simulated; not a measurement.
{"material": "Si₀.₅₆₂₅Ge₀.₄₃₇₅/Si₀.₉₆₈₇₅Sn₀.₀₃₁₂₅ on Si(001)", "family": "junctions of silicon, germanium and tin", "design": {"substrate": "Si", "face": "001", "first": "Si0.5625Ge0.4375", "second": "Si0.96875Sn0.03125"}, "junction": "Si₀.₅₆₂₅Ge₀.₄₃₇₅/Si₀.₉₆₈₇₅Sn₀.₀₃₁₂₅ on Si(001)", "substrate": "Si", "face": "001", "method": "VASP. Each layer is strained to the substrate's lattice and relaxed in r²SCAN+rVV10. Its band edges are HSE06's, plus the shift that spin–orbit coupling gives the valence edge in r²SCAN. A superlattice of the two, relaxed in r²SCAN, lines them up. An alloy's conduction edge is the centre of its lowest unfolded valley. Its valence edge comes from the centre of its cell's three top levels, split again by the standard three-band formula, with its parents' calculated splitting under this strain and the cell's own strength of spin–orbit coupling.", "check_against_measurements": {"summary": "Against 19 measured junctions on (001), the barrier for holes missed by 0.10 eV on average, which passed narrowly. Most were measured by only one laboratory each, 17 have pure silicon as one side, and only three differ in tin, by up to 10%. The four barriers for electrons all join silicon to alloys with at most 35% germanium, so those in germanium-rich or tin alloys are unchecked, as are junctions of germanium with its tin alloys, the (110) face and the gaps.", "properties": {"barrier for holes": {"bar": "met", "least_change_taken_as_resolved": "0.2 eV"}, "barrier for electrons": {"bar": "missed, with only four measured junctions against the six needed, though those were 0.05 eV off on average", "least_change_taken_as_resolved": "0.2 eV"}}}, "limits": "The atoms are at rest and the interfaces abrupt. Each layer is taken as coherent and uniform, whether or not it could be grown so. This method's gaps are mostly too small, by up to about 0.3 eV in cubic III–V compounds, 0.5 in cubic II–VI ones and 0.9 in ZnO, so it can close a narrow gap that is really open. Against the centre of the top levels in cells of 256 atoms, in r²SCAN without spin–orbit coupling, an alloy's valence edge was mostly within 0.04 eV, but up to 0.12 too low in alloys of very unlike anions, whose highest, partly localised level lay up to 0.18 above it. The small cell also mixes the valleys, so the conduction edge can lie 0.3 eV above the cell's lowest level, and is then uncertain by about 0.1.", "definition": "A barrier is the step in energy that a carrier meets in passing from the first layer into the second, as the mean of the superlattice's two interfaces. For electrons it is the second layer's conduction edge less the first's, and for holes the first layer's valence edge less the second's.", "barriers_eV": {"HSE06": {"electrons": -0.162, "holes": 0.294}, "HSE06 with spin–orbit coupling": {"electrons": -0.162, "holes": 0.316}}, "alignment_as_calculated": "of type II, with electrons in the second layer and holes in the first, whose edges lie 0.65 eV apart, though its smaller barrier is near enough to zero for the method's error to change the type", "first_layer": {"material": "Si0.5625Ge0.4375", "cell": "one special quasirandom structure of 32 atoms", "unstrained_a_by_Vegards_law_A": 5.527, "mean_strain_in_plane_percent": -1.72, "strain_along_growth_axis_percent": 0.99, "mean_tensile_stress_in_plane_GPa": -2.8, "mean_bond_lengths_A": {"Ge–Ge": 2.419, "Si–Ge": 2.378, "Si–Si": 2.341}, "band_gap_eV": {"HSE06": 0.871, "HSE06 with spin–orbit coupling": 0.816}, "HSE06_valleys_above_conduction_edge_eV": {"Δ": [0.0, 0.0, 0.23], "X": [0.14, 0.14, 0.33], "L": [0.69, 0.68, 0.69, 0.67], "Γ": [1.98]}, "splitting_of_top_two_valence_bands_from_its_parents_under_this_strain_eV": 0.082, "small_cells_own_highest_level_above_the_valence_edge_eV": 0.005, "structure_before_relaxing": {"cell_A": [[7.682, 0.0, 0.0], [0.0, 7.682, 0.0], [0.0, 0.0, 11.236]], "symbols": ["Si", "Si", "Ge", "Si", "Si", "Si", "Ge", "Si", "Ge", "Si", "Si", "Si", "Ge", "Ge", "Si", "Ge", "Si", "Si", "Si", "Si", "Si", "Ge", "Si", "Ge", "Ge", "Ge", "Si", "Ge", "Ge", "Ge", "Si", "Ge"], "positions_A": [[0.0, 0.0, 0.702], [1.92, 0.0, 2.107], [1.92, 1.92, 3.511], [0.0, 1.92, 4.916], [0.0, 0.0, 6.32], [1.92, 0.0, 7.724], [1.92, 1.92, 9.129], [0.0, 1.92, 10.533], [0.0, 3.841, 0.702], [1.92, 3.841, 2.107], [1.92, 5.762, 3.511], [0.0, 5.762, 4.916], [0.0, 3.841, 6.32], [1.92, 3.841, 7.724], [1.92, 5.762, 9.129], [0.0, 5.762, 10.533], [3.841, 0.0, 0.702], [5.762, 0.0, 2.107], [5.762, 1.92, 3.511], [3.841, 1.92, 4.916], [3.841, 0.0, 6.32], [5.762, 0.0, 7.724], [5.762, 1.92, 9.129], [3.841, 1.92, 10.533], [3.841, 3.841, 0.702], [5.762, 3.841, 2.107], [5.762, 5.762, 3.511], [3.841, 5.762, 4.916], [3.841, 3.841, 6.32], [5.762, 3.841, 7.724], [5.762, 5.762, 9.129], [3.841, 5.762, 10.533]]}, "structure_after_relaxing": {"cell_A": [[7.682, 0.0, 0.0], [0.0, 7.682, 0.0], [0.0, 0.0, 11.164]], "symbols": ["Si", "Si", "Ge", "Si", "Si", "Si", "Ge", "Si", "Ge", "Si", "Si", "Si", "Ge", "Ge", "Si", "Ge", "Si", "Si", "Si", "Si", "Si", "Ge", "Si", "Ge", "Ge", "Ge", "Si", "Ge", "Ge", "Ge", "Si", "Ge"], "positions_A": [[-0.007, 0.02, 0.723], [1.913, -0.016, 2.072], [1.921, 1.907, 3.488], [-0.015, 1.884, 4.88], [0.021, -0.007, 6.254], [1.914, -0.018, 7.632], [1.891, 1.875, 9.071], [-0.018, 1.884, 10.483], [0.02, 3.821, 0.695], [1.911, 3.859, 2.122], [1.892, 5.777, 3.461], [0.003, 5.798, 4.853], [-0.008, 3.847, 6.226], [1.913, 3.858, 7.686], [1.92, 5.804, 9.044], [0.003, 5.801, 10.453], [3.847, -0.008, 0.749], [5.768, 0.002, 2.098], [5.763, 1.876, 3.516], [3.857, 1.884, 4.88], [3.821, 0.02, 6.28], [5.769, 0.003, 7.658], [5.789, 1.903, 9.097], [3.859, 1.884, 10.485], [3.82, 3.85, 0.724], [5.769, 3.838, 2.155], [5.789, 5.804, 3.49], [3.838, 5.799, 4.852], [3.85, 3.819, 6.254], [5.771, 3.837, 7.715], [5.762, 5.778, 9.069], [3.838, 5.801, 10.454]]}}, "second_layer": {"material": "Si0.96875Sn0.03125", "cell": "one special quasirandom structure of 32 atoms", "unstrained_a_by_Vegards_law_A": 5.466, "mean_strain_in_plane_percent": -0.62, "strain_along_growth_axis_percent": 0.43, "mean_tensile_stress_in_plane_GPa": -1.1, "mean_bond_lengths_A": {"Si–Si": 2.351, "Si–Sn": 2.512}, "band_gap_eV": {"HSE06": 1.004, "HSE06 with spin–orbit coupling": 0.971}, "HSE06_valleys_above_conduction_edge_eV": {"Δ": [0.0, 0.0, 0.08], "X": [0.11, 0.11, 0.18], "L": [1.07, 1.07, 1.07, 1.07], "Γ": [2.11]}, "splitting_of_top_two_valence_bands_from_its_parents_under_this_strain_eV": 0.039, "small_cells_own_highest_level_above_the_valence_edge_eV": 0.014, "structure_before_relaxing": {"cell_A": [[7.682, 0.0, 0.0], [0.0, 7.682, 0.0], [0.0, 0.0, 10.996]], "symbols": ["Si", "Si", "Si", "Si", "Si", "Si", "Si", "Si", "Si", "Si", "Si", "Si", "Si", "Si", "Si", "Si", "Si", "Si", "Si", "Si", "Si", "Si", "Si", "Si", "Si", "Si", "Si", "Si", "Si", "Sn", "Si", "Si"], "positions_A": [[0.0, 0.0, 0.687], [1.92, 0.0, 2.062], [1.92, 1.92, 3.436], [0.0, 1.92, 4.811], [0.0, 0.0, 6.185], [1.92, 0.0, 7.56], [1.92, 1.92, 8.934], [0.0, 1.92, 10.309], [0.0, 3.841, 0.687], [1.92, 3.841, 2.062], [1.92, 5.762, 3.436], [0.0, 5.762, 4.811], [0.0, 3.841, 6.185], [1.92, 3.841, 7.56], [1.92, 5.762, 8.934], [0.0, 5.762, 10.309], [3.841, 0.0, 0.687], [5.762, 0.0, 2.062], [5.762, 1.92, 3.436], [3.841, 1.92, 4.811], [3.841, 0.0, 6.185], [5.762, 0.0, 7.56], [5.762, 1.92, 8.934], [3.841, 1.92, 10.309], [3.841, 3.841, 0.687], [5.762, 3.841, 2.062], [5.762, 5.762, 3.436], [3.841, 5.762, 4.811], [3.841, 3.841, 6.185], [5.762, 3.841, 7.56], [5.762, 5.762, 8.934], [3.841, 5.762, 10.309]]}, "structure_after_relaxing": {"cell_A": [[7.682, 0.0, 0.0], [0.0, 7.682, 0.0], [0.0, 0.0, 10.979]], "symbols": ["Si", "Si", "Si", "Si", "Si", "Si", "Si", "Si", "Si", "Si", "Si", "Si", "Si", "Si", "Si", "Si", "Si", "Si", "Si", "Si", "Si", "Si", "Si", "Si", "Si", "Si", "Si", "Si", "Si", "Sn", "Si", "Si"], "positions_A": [[0.02, -0.0, 0.713], [1.92, -0.0, 2.059], [1.92, 1.901, 3.404], [0.018, 1.9, 4.775], [0.002, 0.0, 6.18], [1.92, -0.0, 7.548], [1.92, 1.919, 8.916], [0.02, 1.902, 10.321], [0.0, 3.841, 0.688], [1.92, 3.841, 2.058], [1.92, 5.781, 3.404], [0.018, 5.782, 4.775], [0.114, 3.841, 6.075], [1.92, 3.841, 7.541], [1.92, 5.763, 8.916], [0.02, 5.78, 10.321], [3.821, -0.0, 0.713], [5.762, -0.0, 2.06], [5.762, 1.92, 3.429], [3.823, 1.9, 4.775], [3.839, 0.0, 6.18], [5.762, 0.0, 7.556], [5.762, 1.807, 9.022], [3.821, 1.902, 10.321], [3.841, 3.841, 0.688], [5.762, 3.841, 2.059], [5.762, 5.762, 3.429], [3.823, 5.782, 4.775], [3.727, 3.841, 6.075], [5.762, 3.841, 7.548], [5.762, 5.875, 9.022], [3.821, 5.78, 10.321]]}}, "superlattice_before_relaxing": {"cell_A": [[7.682, 0.0, 0.0], [0.0, 7.682, 0.0], [0.0, 0.0, 33.214]], "symbols": ["Si", "Si", "Ge", "Si", "Si", "Si", "Ge", "Si", "Ge", "Si", "Si", "Si", "Ge", "Ge", "Si", "Ge", "Si", "Si", "Si", "Si", "Si", "Ge", "Si", "Ge", "Ge", "Ge", "Si", "Ge", "Ge", "Ge", "Si", "Ge", "Si", "Si", "Ge", "Si", "Ge", "Si", "Si", "Si", "Si", "Si", "Si", "Si", "Ge", "Ge", "Si", "Ge", "Si", "Si", "Si", "Si", "Si", "Si", "Si", "Si", "Si", "Si", "Si", "Si", "Si", "Si", "Si", "Si", "Si", "Si", "Si", "Si", "Si", "Si", "Si", "Si", "Si", "Si", "Si", "Si", "Si", "Sn", "Si", "Si", "Si", "Si", "Si", "Si", "Si", "Si", "Si", "Si", "Si", "Si", "Si", "Si", "Si", "Si", "Si", "Si"], "positions_A": [[7.675, 0.02, 0.723], [1.913, 7.666, 2.072], [1.921, 1.907, 3.488], [7.667, 1.884, 4.88], [0.021, 7.675, 6.254], [1.914, 7.664, 7.632], [1.891, 1.875, 9.071], [7.664, 1.884, 10.483], [0.02, 3.821, 0.695], [1.911, 3.859, 2.122], [1.892, 5.777, 3.461], [0.003, 5.798, 4.853], [7.674, 3.847, 6.226], [1.913, 3.858, 7.686], [1.92, 5.804, 9.044], [0.003, 5.801, 10.453], [3.847, 7.674, 0.749], [5.768, 0.002, 2.098], [5.763, 1.876, 3.516], [3.857, 1.884, 4.88], [3.821, 0.02, 6.28], [5.769, 0.003, 7.658], [5.789, 1.903, 9.097], [3.859, 1.884, 10.485], [3.82, 3.85, 0.724], [5.769, 3.838, 2.155], [5.789, 5.804, 3.49], [3.838, 5.799, 4.852], [3.85, 3.819, 6.254], [5.771, 3.837, 7.715], [5.762, 5.778, 9.069], [3.838, 5.801, 10.454], [7.675, 0.02, 11.886], [1.913, 7.666, 13.236], [1.921, 1.907, 14.652], [7.667, 1.884, 16.043], [0.02, 3.821, 11.859], [1.911, 3.859, 13.285], [1.892, 5.777, 14.625], [0.003, 5.798, 16.017], [3.847, 7.674, 11.912], [5.768, 0.002, 13.262], [5.763, 1.876, 14.68], [3.857, 1.884, 16.044], [3.82, 3.85, 11.888], [5.769, 3.838, 13.318], [5.789, 5.804, 14.653], [3.838, 5.799, 16.016], [0.02, 0.0, 17.459], [1.92, 0.0, 18.804], [1.92, 1.901, 20.149], [0.018, 1.9, 21.521], [0.002, 0.0, 22.925], [1.92, 0.0, 24.294], [1.92, 1.919, 25.662], [0.02, 1.902, 27.066], [0.0, 3.841, 17.433], [1.92, 3.841, 18.803], [1.92, 5.781, 20.149], [0.018, 5.782, 21.521], [0.114, 3.841, 22.82], [1.92, 3.841, 24.286], [1.92, 5.763, 25.662], [0.02, 5.78, 27.066], [3.821, 0.0, 17.459], [5.762, 0.0, 18.805], [5.762, 1.92, 20.175], [3.823, 1.9, 21.521], [3.839, 0.0, 22.925], [5.762, 0.0, 24.301], [5.762, 1.807, 25.767], [3.821, 1.902, 27.066], [3.841, 3.841, 17.433], [5.762, 3.841, 18.804], [5.762, 5.762, 20.175], [3.823, 5.782, 21.521], [3.727, 3.841, 22.82], [5.762, 3.841, 24.294], [5.762, 5.875, 25.767], [3.821, 5.78, 27.066], [0.02, 0.0, 28.438], [1.92, 0.0, 29.783], [1.92, 1.901, 31.128], [0.018, 1.9, 32.5], [0.0, 3.841, 28.412], [1.92, 3.841, 29.782], [1.92, 5.781, 31.128], [0.018, 5.782, 32.5], [3.821, 0.0, 28.438], [5.762, 0.0, 29.784], [5.762, 1.92, 31.154], [3.823, 1.9, 32.5], [3.841, 3.841, 28.412], [5.762, 3.841, 29.783], [5.762, 5.762, 31.154], [3.823, 5.782, 32.5]]}, "superlattice_after_relaxing": {"cell_A": [[7.682, 0.0, 0.0], [0.0, 7.682, 0.0], [0.0, 0.0, 33.214]], "symbols": ["Si", "Si", "Ge", "Si", "Si", "Si", "Ge", "Si", "Ge", "Si", "Si", "Si", "Ge", "Ge", "Si", "Ge", "Si", "Si", "Si", "Si", "Si", "Ge", "Si", "Ge", "Ge", "Ge", "Si", "Ge", "Ge", "Ge", "Si", "Ge", "Si", "Si", "Ge", "Si", "Ge", "Si", "Si", "Si", "Si", "Si", "Si", "Si", "Ge", "Ge", "Si", "Ge", "Si", "Si", "Si", "Si", "Si", "Si", "Si", "Si", "Si", "Si", "Si", "Si", "Si", "Si", "Si", "Si", "Si", "Si", "Si", "Si", "Si", "Si", "Si", "Si", "Si", "Si", "Si", "Si", "Si", "Sn", "Si", "Si", "Si", "Si", "Si", "Si", "Si", "Si", "Si", "Si", "Si", "Si", "Si", "Si", "Si", "Si", "Si", "Si"], "positions_A": [[7.677, 0.001, 0.68], [1.917, 7.661, 2.037], [1.921, 1.903, 3.461], [7.668, 1.881, 4.861], [0.021, 7.674, 6.241], [1.913, 7.664, 7.624], [1.889, 1.871, 9.071], [7.664, 1.88, 10.491], [0.013, 3.838, 0.684], [1.916, 3.861, 2.1], [1.897, 5.779, 3.441], [0.003, 5.801, 4.83], [7.674, 3.848, 6.21], [1.913, 3.859, 7.68], [1.92, 5.808, 9.042], [0.004, 5.807, 10.46], [3.846, 7.678, 0.688], [5.766, 0.005, 2.06], [5.762, 1.868, 3.497], [3.856, 1.88, 4.863], [3.82, 0.021, 6.271], [5.769, 0.004, 7.652], [5.789, 1.901, 9.1], [3.858, 1.879, 10.493], [3.827, 3.844, 0.693], [5.766, 3.834, 2.145], [5.785, 5.811, 3.465], [3.839, 5.803, 4.839], [3.851, 3.818, 6.243], [5.772, 3.837, 7.712], [5.762, 5.781, 9.071], [3.836, 5.807, 10.461], [7.675, 0.022, 11.908], [1.912, 7.668, 13.268], [1.92, 1.916, 14.683], [7.656, 1.918, 16.073], [0.024, 3.821, 11.862], [1.909, 3.859, 13.299], [1.889, 5.769, 14.652], [-0.0, 5.766, 16.053], [3.846, 7.674, 11.936], [5.769, 0.002, 13.294], [5.762, 1.895, 14.693], [3.867, 1.918, 16.074], [3.815, 3.852, 11.893], [5.77, 3.84, 13.315], [5.791, 5.788, 14.674], [3.84, 5.765, 16.042], [-0.012, -0.003, 17.421], [1.917, 0.004, 18.753], [1.916, 1.891, 20.133], [0.022, 1.897, 21.52], [0.003, -0.001, 22.926], [1.921, -0.0, 24.296], [1.921, 1.919, 25.663], [0.025, 1.9, 27.074], [-0.006, 3.845, 17.425], [1.917, 3.837, 18.795], [1.921, 5.79, 20.125], [0.025, 5.785, 21.514], [0.118, 3.842, 22.816], [1.921, 3.841, 24.286], [1.921, 5.762, 25.664], [0.025, 5.781, 27.075], [3.852, 0.019, 17.439], [5.765, -0.002, 18.81], [5.766, 1.92, 20.176], [3.819, 1.897, 21.512], [3.838, 0.0, 22.924], [5.761, -0.001, 24.304], [5.762, 1.805, 25.774], [3.816, 1.9, 27.074], [3.846, 3.824, 17.444], [5.765, 3.844, 18.809], [5.762, 5.762, 20.18], [3.816, 5.785, 21.514], [3.724, 3.84, 22.813], [5.761, 3.841, 24.293], [5.762, 5.876, 25.775], [3.817, 5.781, 27.074], [0.032, 0.0, 28.454], [1.922, -0.001, 29.83], [1.923, 1.922, 31.167], [-0.002, 1.899, 32.512], [0.003, 3.84, 28.42], [1.922, 3.841, 29.794], [1.921, 5.759, 31.171], [-0.008, 5.782, 32.515], [3.81, -0.001, 28.452], [5.761, 0.001, 29.777], [5.759, 1.915, 31.152], [3.843, 1.899, 32.523], [3.839, 3.841, 28.418], [5.761, 3.839, 29.785], [5.762, 5.766, 31.144], [3.85, 5.782, 32.516]]}, "run_times": ["r²SCAN+rVV10 relaxation of a strained layer in VASP, 2 runs (32 atoms): 798 to 949 s each on 16 vCPUs (AMD EPYC, Intel Xeon).", "r²SCAN and HSE06 levels of a strained layer in VASP, 2 runs (32 atoms): 376 to 1,231 s each on 16 vCPUs (AMD EPYC, Intel Xeon).", "r²SCAN levels of a strained layer, without and with spin–orbit coupling, in VASP, 2 runs (32 atoms): 212 to 1,069 s each on 16 vCPUs (AMD EPYC).", "r²SCAN relaxation of the superlattice in VASP (96 atoms): 1,041 s on 60 vCPUs (AMD EPYC)."]}